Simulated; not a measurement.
{"formula": "LiBaMoN3", "space_group": "Cmcm", "property": "effective masses", "method": {"name": "r²SCAN without spin–orbit coupling or phonons, as the bare bands' conductivity masses, averaged over each edge's carriers at 300 K", "program": "The DFT code and BoltzTraP2 26.3.1"}, "notes": ["A carrier's mass is the harmonic mean over directions.", "The distance to the next band is the least at one k-point, among the states within 0.1 eV of the edge.", "Coordinates of k are in the reciprocal axes of the conventional cell."], "caution": "Some of these results are doubtful; see the notes after them.", "structure": {"cell": {"a": 5.762, "b": 10.444, "c": 5.557}, "sites": [["Li", "4c", 0, 0.0674, 0.25], ["Ba", "4c", 0, 0.7751, 0.25], ["Mo", "4c", 0, 0.447, 0.25], ["N", "4c", 0, 0.275, 0.25], ["N", "8e", 0.2693, 0, 0]], "relaxed_in": "r²SCAN", "starting_structure": "a calculated one from the Alexandria database"}, "values": {"electron_mass_mₑ": 0.42, "electron_masses_by_direction_mₑ": {"along c": 0.28, "along a": 0.32, "along b": 2.1}, "electron_density_of_states_mass_mₑ": 0.54, "effective_density_of_conduction_states_at_300_K_per_cm3": 1e+19, "conduction_bottom_at": "Γ", "distance_to_the_next_conduction_band_eV": 1.52, "hole_mass_mₑ": 0.82, "hole_masses_by_direction_mₑ": {"along c": 0.36, "along a": 1.9, "along b": 2.8}, "hole_density_of_states_mass_mₑ": 2.0, "effective_density_of_valence_states_at_300_K_per_cm3": 7.2e+19, "valence_top_at": "zone-boundary point k = (0, 1, 0)", "distance_to_the_next_valence_band_eV": 0.0}, "ground_state": {"method": "r²SCAN", "program": "dft", "energy_above_hull_meV_per_atom": 29, "magnetic_order": "none"}, "notes_on_the_results": {"notes": ["The gap of these bands, 0.83 eV, is well under HSE06's with spin–orbit coupling, 1.42, so a light band's mass is probably too light.", "The remaining notes are on the crystal's structure and ground state.", "At its size, the gap in r²SCAN is typically 20 to 40% too narrow, by our tests, and can be under half the real one."], "on_the_method": {"known_error": "These bands' gap is far from HSE06's, which our tests don't cover, and a light band's mass can then be off by a factor of two or more."}}, "run_times": {"this_property": ["r²SCAN single point with band energies (12 atoms, 128 k-points, bands at 60 k-points): 10 s on 4 vCPUs (Intel Xeon).", "r²SCAN single point with band energies, 5 runs (12 atoms, 128 k-points): from 8 s (bands at 252 k-points) to 17 s (bands at 256 k-points) on 16 vCPUs (Intel Xeon), summing to 52 s.", "BoltzTraP2, band interpolation and Boltzmann transport (12 atoms, 4 bands, 786 irreducible k-points): 26 s on 4 vCPUs (Intel Xeon).", "Together these used 16 vCPU-minutes."]}}